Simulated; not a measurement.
{"material": "amorphous SiO₂/largely crystalline HfO₂ with an oxide layer of 50% Be and 50% P", "family": "dipole layers between amorphous silica and largely crystalline hafnia", "design": {"dopant": "Be", "codopant": "P", "share": 50}, "added_cations_1e14_per_cm2": {"Be": 3.63, "P": 3.63}, "method": "Learned potentials made this structure. NEP89 quenched the two films, and PET-MAD relaxed them, and then, with every mass set to 25 u, melted the middle of the stack at 5000 K, held it at 3200 K for 4.5 ps, cooled it to 1400 K in 9 ps and then to 100 K, and relaxed it. r²SCAN at 500 eV (PAW, Γ point, dipole correction) then relaxed it for up to 12 steps, towards 0.12 eV/Å. Atoms tagged 0 stayed where the potentials put them, and those tagged 2 moved as one body. The undoped stacks' and crystalline oxides' values were calculated beforehand in the DFT code, with the same PAW files. A threshold shift is the vacuum step of a blank, which is the same stack with a layer of HfO₂, less this stack's. In trials with P alone, no chain of bonds joined the silica to the hafnia in 3 of 16 cells. The shift of such a cell is that of two separate faces with the oxide between them, and not of a bonded gate stack.", "check_against_measurements": "This method missed its check: for six elements, differences between mean shifts were 0.32 V off, where 0.25 was allowed and predicting no change gives 0.44. That supports a large change's direction, and not its size. The other quantities are unchecked. No measured shift was compared for Be. No measured shift was compared for P.", "limits": "There is no silicon channel, gate metal or fixed charge, and the layer was put at the interface by hand. The potentials have no explicit long-range electrostatics. PET-MAD's energies favour large dipoles more than r²SCAN's do, so it probably exaggerates differences between layers. The slab's free faces can set its gap. The melt's height is fixed by an assumed volume for each oxide, which the added thickness mostly repeats.", "note": "This is one small glass. Its step scatters from glass to glass by 0.6 to 1.2 V, depending on the layer, so only the mean of many is a prediction. A state's shares are as the DFT code divides it among the atoms, and another division would give other shares.", "zero_of_the_shifts": "The blank only adds HfO₂ to HfO₂, which should shift nothing, yet its vacuum step lies 0.26 ± 0.05 V from that of the stack with no layer, for an unknown cause. So the zero of these shifts is unsure by about that much, and those from the blank were mostly more negative than the measured ones. This layer's mean shift is negative from the blank and positive from the stack with no layer, so the calculation doesn't show which way it moves a threshold.", "threshold_shift_of_all_cells_V": {"mean": -0.254, "standard_error": 0.106, "cells": 126, "mean_from_the_stack_with_no_layer": 0.026}, "r2SCAN": {"vacuum_step_hafnia_less_silica_eV": -1.499, "slab_gap_eV": 3.889, "highest_filled_state_shares": {"Si": 0.0, "O": 0.95, "Hf": 0.05, "P": 0.0, "Be": 0.0}, "lowest_empty_state_shares": {"Si": 0.0, "O": 0.43, "Hf": 0.57, "P": 0.0, "Be": 0.0}, "threshold_shift_V": 0.095, "largest_force_left_eV_per_angstrom": 0.283, "dopants": {"Be": {"effective_coordination_number": 3.41, "oxygen_bond_angstrom": 1.577, "share_of_its_oxygens_on_Si": 0.31, "share_of_its_oxygens_on_Hf": 0.62}, "P": {"effective_coordination_number": 3.97, "oxygen_bond_angstrom": 1.535, "share_of_its_oxygens_on_Si": 0.0, "share_of_its_oxygens_on_Hf": 0.88}}, "Si_O_Si_bridges": 44, "oxygens_on_one_Si": 7, "O_O_bonds": 0}, "structure_from_the_learned_potentials": {"cell_angstrom": [10.5, 10.5, 29.0], "elements": "Si O Si O O Si Si O Si O O O O Si O Si O O O O Si O Si O O Si Si Si O O O O Si O O Si O O O Si O O O Si O Si O O O O O O O Si Si O O O O O O O Si Si Si O Si O O Si O O O Hf O O O Hf Hf O Hf O O O O O O O O O O Hf O O O Hf O O O Hf O O O O O Hf O O O Hf O Hf O Hf Hf O Hf O O O O O Hf Hf O Hf Hf O O O Hf O Hf Hf O O Hf O O O Hf O Hf Hf O P O O O Be Be O O Be P O P O O O O O P O Be O", "tags": "0000110001101111111110100001111010101101010011010100110011100000000011001221112122121221222111111121221122212212212212111222111122122112212221111111111111111111111111", "positions_angstrom": [[4.75, 7.036, 8.7], [2.42, 5.132, 5.954], [0.911, 1.338, 6.219], [9.968, 1.146, 5.45], [7.184, 9.578, 14.037], [7.657, 6.592, 7.991], [4.015, 5.354, 6.331], [6.361, 6.863, 8.91], [9.177, 10.267, 5.883], [10.138, 8.424, 9.783], [5.833, 0.608, 11.817], [8.077, 5.046, 8.052], [9.614, 1.671, 13.911], [4.306, 0.69, 11.163], [8.909, 6.019, 10.928], [2.065, 6.064, 13.069], [3.062, 4.263, 10.31], [0.571, 6.041, 12.427], [4.568, 0.868, 9.561], [2.119, 8.598, 9.742], [1.685, 4.651, 9.496], [4.184, 5.686, 7.94], [3.161, 8.262, 10.954], [8.884, 2.545, 8.164], [4.571, 6.675, 5.543], [6.017, 2.934, 6.306], [1.333, 4.062, 6.547], [7.314, 0.815, 11.182], [2.758, 7.32, 12.209], [3.816, 6.48, 18.695], [3.634, 9.744, 11.473], [9.097, 10.41, 7.523], [8.657, 2.737, 13.135], [2.568, 8.235, 5.562], [3.403, 1.967, 11.655], [8.727, 3.839, 7.191], [8.198, 9.875, 11.375], [7.171, 1.108, 9.626], [7.56, 3.459, 6.102], [10.051, 5.1, 11.579], [10.188, 4.301, 6.554], [7.251, 3.143, 13.858], [1.618, 2.688, 5.713], [0.97, 7.788, 8.915], [1.366, 6.232, 9.132], [9.815, 9.717, 10.706], [4.386, 8.223, 7.639], [0.23, 9.894, 12.021], [6.209, 0.022, 7.558], [9.867, 0.625, 9.912], [0.701, 8.116, 7.38], [10.209, 9.089, 5.362], [0.408, 4.261, 10.431], [3.537, 3.629, 11.758], [6.171, 10.5, 5.928], [0.667, 1.459, 7.818], [8.284, 7.63, 7.088], [5.083, 3.709, 12.27], [4.3, 7.381, 10.191], [5.818, 1.536, 5.467], [7.659, 10.104, 5.352], [1.819, 3.884, 8.069], [4.148, 8.184, 6.017], [5.887, 1.155, 8.668], [1.2, 8.951, 6.076], [4.926, 4.071, 5.914], [9.696, 1.158, 8.408], [5.078, 9.391, 5.427], [9.517, 4.002, 12.662], [6.178, 4.272, 13.339], [1.77, 10.483, 6.088], [5.759, 2.565, 7.877], [3.472, 8.907, 18.914], [4.236, 2.484, 23.223], [0.236, 9.488, 21.635], [6.757, 5.821, 17.984], [0.992, 9.678, 18.32], [5.39, 9.695, 19.429], [6.902, 7.734, 22.12], [3.327, 2.574, 15.638], [4.239, 5.983, 23.222], [3.093, 0.735, 23.645], [2.186, 0.846, 14.166], [5.535, 7.733, 23.593], [1.636, 7.276, 19.514], [0.238, 5.986, 21.635], [5.486, 9.487, 21.637], [5.652, 5.193, 14.564], [0.283, 4.234, 23.59], [8.012, 2.484, 21.832], [8.014, 5.985, 21.83], [0.526, 5.465, 19.188], [6.326, 7.662, 19.884], [6.976, 7.73, 12.247], [2.392, 7.621, 17.032], [5.468, 5.72, 19.49], [1.079, 1.081, 19.995], [4.816, 0.736, 17.998], [8.342, 4.235, 23.643], [7.792, 7.661, 18.281], [5.484, 2.486, 21.636], [3.094, 7.736, 23.644], [1.594, 4.043, 20.082], [9.219, 6.006, 18.41], [0.233, 2.484, 21.632], [9.488, 2.484, 23.219], [3.092, 4.235, 23.648], [6.979, 2.429, 18.14], [5.534, 4.234, 23.592], [9.491, 9.484, 23.223], [6.653, 0.654, 20.039], [9.487, 5.984, 23.22], [0.286, 0.736, 23.592], [2.996, 3.788, 17.288], [1.651, 4.235, 22.119], [2.764, 9.486, 21.833], [0.334, 0.164, 13.804], [5.487, 5.984, 21.635], [9.009, 8.508, 19.501], [9.799, 3.689, 19.419], [4.492, 3.915, 18.663], [8.345, 0.737, 23.647], [4.238, 9.485, 23.222], [6.901, 0.735, 22.121], [1.528, 5.106, 17.486], [10.104, 10.136, 19.48], [6.153, 9.877, 15.715], [6.769, 4.177, 20.004], [2.762, 2.486, 21.834], [2.765, 5.984, 21.833], [5.322, 2.138, 19.47], [5.534, 0.736, 23.594], [1.651, 0.734, 22.118], [2.581, 0.463, 18.548], [5.543, 8.017, 15.377], [8.013, 9.485, 21.839], [1.653, 7.735, 22.119], [3.913, 0.759, 20.148], [8.344, 7.732, 23.646], [0.285, 7.736, 23.591], [6.9, 4.235, 22.119], [6.404, 9.132, 17.75], [6.588, 6.965, 14.132], [8.182, 4.243, 18.437], [7.569, 0.846, 16.228], [9.483, 7.864, 15.474], [2.594, 0.25, 16.481], [8.569, 8.451, 16.558], [8.552, 7.006, 14.584], [7.638, 6.425, 11.64], [0.531, 2.755, 20.069], [8.175, 1.982, 11.788], [8.998, 0.88, 18.304], [7.416, 9.114, 12.631], [8.127, 1.699, 17.331], [2.698, 4.551, 12.798], [3.202, 1.049, 15.343], [2.169, 6.332, 14.627], [6.997, 5.395, 12.541], [0.057, 7.002, 16.054], [4.585, 0.486, 14.969], [10.115, 9.066, 14.714], [2.772, 7.592, 18.478], [2.145, 2.346, 18.062], [1.592, 6.761, 15.965], [8.859, 2.987, 16.89]]}, "structure_after_r2SCAN": {"cell_angstrom": [10.5, 10.5, 29.0], "elements": "Si O Si O O Si Si O Si O O O O Si O Si O O O O Si O Si O O Si Si Si O O O O Si O O Si O O O Si O O O Si O Si O O O O O O O Si Si O O O O O O O Si Si Si O Si O O Si O O O Hf O O O Hf Hf O Hf O O O O O O O O O O Hf O O O Hf O O O Hf O O O O O Hf O O O Hf O Hf O Hf Hf O Hf O O O O O Hf Hf O Hf Hf O O O Hf O Hf Hf O O Hf O O O Hf O Hf Hf O P O O O Be Be O O Be P O P O O O O O P O Be O", "tags": "0000110001101111111110100001111010101101010011010100110011100000000011001221112122121221222111111121221122212212212212111222111122122112212221111111111111111111111111", "positions_angstrom": [[4.75, 7.036, 8.7], [2.42, 5.132, 5.954], [0.911, 1.338, 6.219], [9.968, 1.146, 5.45], [6.869, 9.341, 13.665], [7.634, 6.584, 7.96], [4.015, 5.354, 6.331], [6.361, 6.863, 8.91], [9.177, 10.267, 5.883], [10.127, 8.446, 9.742], [5.84, 0.592, 11.757], [8.077, 5.046, 8.052], [9.56, 1.642, 13.944], [4.314, 0.595, 11.103], [9.032, 6.002, 10.917], [2.15, 5.849, 13.117], [3.123, 4.286, 10.22], [0.664, 5.963, 12.485], [4.581, 0.718, 9.501], [2.09, 8.521, 9.861], [1.708, 4.657, 9.48], [4.184, 5.686, 7.94], [3.17, 8.157, 11.036], [8.884, 2.545, 8.164], [4.571, 6.675, 5.543], [6.017, 2.934, 6.306], [1.333, 4.062, 6.547], [7.32, 0.834, 11.148], [2.871, 7.19, 12.347], [3.3, 6.748, 18.302], [3.694, 9.639, 11.504], [9.097, 10.41, 7.523], [8.656, 2.733, 13.133], [2.568, 8.235, 5.562], [3.427, 1.912, 11.45], [8.727, 3.839, 7.191], [8.174, 9.871, 11.253], [7.177, 1.187, 9.609], [7.56, 3.459, 6.102], [10.126, 5.061, 11.606], [10.188, 4.301, 6.554], [7.235, 3.203, 13.77], [1.618, 2.688, 5.713], [0.97, 7.788, 8.915], [1.341, 6.221, 9.097], [9.813, 9.731, 10.68], [4.386, 8.223, 7.639], [0.171, 9.908, 12.024], [6.209, 0.022, 7.558], [9.888, 0.646, 9.909], [0.701, 8.116, 7.38], [10.209, 9.089, 5.362], [0.491, 4.232, 10.467], [3.592, 3.541, 11.603], [6.171, 10.5, 5.928], [0.667, 1.459, 7.818], [8.238, 7.612, 7.03], [5.144, 3.587, 12.062], [4.264, 7.296, 10.197], [5.818, 1.536, 5.467], [7.659, 10.104, 5.352], [1.819, 3.884, 8.069], [4.148, 8.184, 6.017], [5.887, 1.155, 8.668], [1.2, 8.951, 6.076], [4.926, 4.071, 5.914], [9.696, 1.158, 8.408], [5.078, 9.391, 5.427], [9.559, 3.969, 12.673], [6.156, 4.259, 13.142], [1.77, 10.483, 6.088], [5.759, 2.565, 7.877], [2.904, 9.156, 18.369], [3.703, 2.622, 22.618], [-0.298, 9.626, 21.029], [6.284, 5.956, 17.42], [0.468, 9.918, 17.601], [4.87, 9.844, 18.834], [6.369, 7.872, 21.515], [3.19, 2.653, 15.018], [3.705, 6.121, 22.616], [2.56, 0.873, 23.039], [2.055, 1.063, 13.401], [5.002, 7.871, 22.987], [1.084, 7.515, 19.049], [-0.295, 6.124, 21.029], [4.953, 9.625, 21.031], [5.497, 5.215, 14.269], [-0.25, 4.372, 22.984], [7.479, 2.622, 21.226], [7.481, 6.122, 21.224], [0.001, 5.624, 18.725], [5.848, 7.798, 19.328], [6.844, 7.668, 11.772], [1.847, 7.771, 16.568], [4.96, 5.856, 18.876], [0.578, 1.264, 19.336], [4.295, 0.809, 17.353], [7.809, 4.372, 23.037], [7.363, 7.747, 17.803], [4.95, 2.623, 21.03], [2.561, 7.873, 23.038], [1.064, 4.149, 19.491], [8.729, 6.095, 17.876], [-0.3, 2.621, 21.026], [8.954, 2.621, 22.614], [2.558, 4.373, 23.042], [6.447, 2.536, 17.488], [5.0, 4.371, 22.987], [8.957, 9.621, 22.617], [6.087, 0.827, 19.434], [8.954, 6.121, 22.614], [-0.247, 0.873, 22.986], [2.613, 4.07, 16.463], [1.118, 4.372, 21.513], [2.231, 9.623, 21.227], [0.294, 0.157, 13.821], [4.953, 6.122, 21.03], [8.622, 8.584, 18.988], [9.264, 3.826, 18.878], [4.017, 4.133, 17.923], [7.811, 0.874, 23.042], [3.705, 9.623, 22.616], [6.368, 0.872, 21.516], [1.128, 5.336, 17.074], [9.637, 10.258, 18.868], [5.763, 9.836, 15.249], [6.227, 4.271, 19.392], [2.228, 2.623, 21.228], [2.232, 6.121, 21.227], [4.784, 2.31, 18.83], [5.001, 0.874, 22.988], [1.117, 0.872, 21.512], [2.058, 0.715, 17.838], [5.157, 7.978, 15.001], [7.48, 9.623, 21.233], [1.12, 7.872, 21.513], [3.359, 0.995, 19.477], [7.811, 7.87, 23.041], [-0.248, 7.874, 22.985], [6.367, 4.372, 21.513], [6.034, 9.275, 17.245], [6.3, 7.044, 13.695], [7.677, 4.343, 17.842], [7.137, 0.907, 15.643], [9.206, 7.75, 15.034], [1.967, 0.44, 15.669], [8.25, 8.33, 16.091], [8.287, 7.002, 14.057], [7.66, 6.366, 11.433], [-0.001, 2.888, 19.479], [8.207, 1.957, 11.787], [8.427, 0.963, 17.788], [7.277, 9.005, 12.26], [7.627, 1.783, 16.757], [2.779, 4.401, 12.708], [2.921, 1.184, 14.675], [2.15, 5.776, 14.745], [6.926, 5.364, 12.285], [-0.302, 6.751, 15.528], [4.237, 0.43, 14.465], [9.932, 8.97, 14.449], [2.229, 7.811, 18.012], [1.769, 2.601, 17.266], [1.188, 6.486, 15.872], [8.421, 3.047, 16.36]]}, "run_times": ["melt and quench of 2 cells with the learned potential PET-MAD, 64 runs (166 atoms): 2,256 to 5,092 s each on 4 vCPUs (AMD EPYC, Intel Xeon).", "r²SCAN relaxation, 126 runs (166 atoms): 120 to 810 s each on 16 vCPUs (AMD EPYC, Intel Xeon).", "HSE06 single point, 4 runs (166 atoms): 592 to 668 s each on 16 vCPUs (AMD EPYC, Intel Xeon)."]}